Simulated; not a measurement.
{"film": "Rh", "face": "Rh(211)", "precursor": "Rh(CH2CHCH2)(CO)2", "co_reactants": ["N2H4"], "about": "A calculated cycle of thermal atomic layer deposition (ALD), in growth on one face of the film itself, so it says nothing of nucleation on another material. Its values are calculated, and use a measurement only where they say so. The precursor and the process may never have been tried, and volatility wasn't calculated. * marks an adsorbed species, (g) a gas and (s) a solid. Formulas show which atoms are joined, and no multiple bonds.", "caveat": "In rev-vdW-DF2's tests of this slab with Cl, CO and an adatom, a finer k-mesh than the energies' moved an energy of adsorption by up to 0.02 eV (1.3%), a wider cell (where the site was the same) by 0.006 eV (0.4%), and more held layers by 0.03 eV (1.7%), where the percentages are of those energies' mean size. The clean slab has no moment in rev-vdW-DF2, but r²SCAN+rVV10 has a magnetic state that is 2 meV an atom lower, which isn't used.", "series": ["Thermal ALD on Rh(211) with N2H4, in which the metal's precursor changes", "Thermal ALD on Rh(211) from Rh(CH2CHCH2)(CO)2, in which the co-reactant changes", "Thermal ALD from Rh(CH2CHCH2)(CO)2 and N2H4, in which the film or its face changes"], "conditions": "Rh(CH2CHCH2)(CO)2 at 10 Pa for 2 s, then N2H4 at 100 Pa for 10 s, each followed by 5 s in vacuum.", "method": {"slab": "The slab was cut from the crystal at rev-vdW-DF2's lattice (a = 3.811 Å), and is 8.4 Å thick, with its lowest 50% of atoms held. It has (111) terraces three atoms wide, between (100) steps.", "dft": "Plane-wave PAW DFT in our DFT code. Each adsorbed fragment and each step was calculated alone on a slab about 11 to 14 Å wide. Learned potentials proposed poses and paths, and rev-vdW-DF2 gave the structures and the adsorbates' harmonic vibrations. r²SCAN+rVV10, optB88-vdW and RPBE are single points on those. optB88-vdW is close kin to rev-vdW-DF2, so their agreement shows little. RPBE has no dispersion, and can leave a molecule unbound on those structures, which acts as a false barrier to its landing, so its kinetics means little for bulky precursors.", "network": "The steps were listed by rule: the loss of each ligand, the scissions of small fragments, chosen transfers of H and of ligands, and the ways to volatile products. A step outside that list may be faster. A metal complex or silane that any of our cycles doses is taken only in the pose in which it lands, even where a step makes it on the face. Some have a form that is lower by 0.2 to about 2 eV, so such a step can be far too slow. A larger ligand breaks down only by the one or two routes that a rough search with the learned potential PET-MAD found easiest, and takes H in one order. That choice matters: for one Ru precursor, adding other cycles' carbon fragments cut the growth 7 to 600 times, and the precursor's own deposition thousands of times.", "rates": "Harmonic transition-state theory, on the adsorbates' own modes less a saddle's lowest, with those under 50 cm⁻¹ raised to that, and ideal gases with their full entropy. There's no tunnelling, and equivalent paths count once. Diffusion and a molecule's landing in its adsorbed state are assumed to have no barrier. An atom joins or leaves a solid, with no barrier, as a bare adatom. On a flat face a lone one usually lies well above the solid, so the last ligand may leave more easily at a real step or island. A metal atom can also do so with one of the face's O, as at a kink, and in a further run with one halogen. Either can give etching, which may or may not be real. Where DFT's layers of a compound film's own elements, or of Al or Zn, gather into islands, atoms also pass straight between those and the solids, which can speed etching as well as growth, though a step's values are a lone adatom's. Other atoms first have to leave theirs.", "simulation": "Our own mean-field rate equations, with 15 sites a nm² and nothing fitted to measurements, ran from the clean face for up to 100 cycles. Residues can go on building up for thousands, so even a growth that isn't marked as still changing may later fall, or stop. By-products never return, one with a metal, Si or B but no C or H leaves no faster than its vapour pressure in that functional allows (where it isn't also a reactant, and the calculated solids and 100 Pa of O2 can make it up; RPBE's is often many powers of ten above the others', and can give false etching), and the face keeps its structure. In a cycle, residues stay on top and block the face, and a solid that their chemical potentials favour is only noted. The precursor was also run by itself, on the steps that all its cycles on this face share, and once more with its metal's carbides, nitrides, oxides and phosphides free to grow and one atomic layer of the film within reach. Any carbon of its own can also become graphite, with no barrier, in a third such run, and in no other. In those three its own O, and its N except on a nitride, are crowded as its other fragments are. No other solid has a surface of its own, so the model can miss the growth of an oxide that ends a real window. The cycles ended sooner only where they repeated exactly, or were very slow to integrate. Any others are marked as still changing if their deposit varied by over 5% plus 0.005 atoms a nm² in the last 30, unless they swing. A swing's mean can depend on the time steps. Bare foreign adatoms that are under 1e-20 a site name no solid, unless the face also holds islands of them, or bare carbon chains.", "crowding": "A fragment's binding weakens as in DFT's layers of it, or of one with the same two or more atoms other than H, and steeply beyond the densest, which a small cell can make too sharp for a large ligand. Any other, and NH3, is raised by the layer's spreading pressure times its van der Waals footprint, and if it's volatile by at most its binding. Any attraction in DFT's layers is left out, unless single atoms gather into islands. A gas with a calculated vapour pressure counts as volatile above 1e-4 Pa, a sharp switch that can itself start or stop the growth. Only this cycle's own layers lend their curves, so another cycle on this face may crowd the same fragment differently. A molecule that may lie on top of the layer takes almost no room, so one that evaporates slowly can pile up past a layer. A metal complex's saddle is raised as its reactants are, and any other by the mean of its two sides. There are no hydrogen bonds between unlike species, so NH3 and H2O are hindered too much. In 5678 of our rev-vdW-DF2 calculations of a fragment or a saddle in a layer of another, made after this rule was chosen, the mean rise was 0.52 eV, and 0.80 eV by this rule, whose mean error was 0.50 eV (77% of the rises' mean size). 40% of those layers were of O, CO, Cl or F, and 75% on pure metals. A full layer can jam, since a step's products need their whole size in it, which can give a false lack of growth. Growth can be very sensitive to those sizes: making one residue 7% smaller cut one cycle's a hundredfold, and giving fragments that differ only in H their own sizes, in place of one, moved some onsets by over 200 K, in several functionals alike. The model also assumes that H crowds only H, that bare metal atoms crowd only each other, that a co-reactant's own O, N, halogen, Si, B, Al or Zn species crowd only each other (but for O beside a halide or oxide precursor), and that all the rest crowd each other. In DFT's layers those groups do crowd each other. The assumption stands in for a real layer's defects and for reactions on top of it, so the groups' amounts can add up to more than a real face holds. One further run has a single group. Where a layer was calculated in two cells, and its lone fragment binds more strongly in the wider one than in the narrower, that gain is left out, as is any smaller repulsion."}, "checks_against_measurements": ["This model missed our pass mark against published processes (70% of each outcome right, and temperatures within 50 K, better than guessing their median and 75% in order). So did an earlier version, whose cases guided its changes. It ran at its own doses, on flat faces, and is fitted to no case, but wasn't built blind to any. Growth counted, self-limited or not, at any temperature that the paper tried, unless one foreign solid stayed favoured. The figures are rev-vdW-DF2's. Its new cases are too few for a pass. Of 6 processes that grew the metal, it grew it in 3, but all of those are just old cases with one more dose. In 6 that grew an oxide or a nitride, it grew no metal, but nothing else either. For 7 precursors, its temperatures of decomposition were a mean 219 K from the published ones (42% of the absolute temperature; +162 K with its sign), or 120 K (23%; +40 K) if their carbon can become graphite, against 85 K for guessing their median. Many of the published ones are only upper bounds, and one is disputed. On the old cases, which are no test of the changes, it grew the metal in 19 of the 24 that did (RPBE in 4, and rev-vdW-DF2 in 2 if every adsorbate crowds every other), and wrongly in 3 of the 11 that didn't. It was off by 78 K (16%; +58 K) in 18 lowest reported temperatures of growth, against 47 K for guessing, and by 267 K (50%; +255 K) in 8 of decomposition, or 126 K (24%; +37 K) with graphite, against 86 K. Temperatures outside 50 to 650 °C count as those ends, and without graphite 9 of the 15 precursors didn't decompose below 650 °C. Most of the processes that grew the metal burn the ligands of Ru, Rh or Ir, and none confirms the model's growth from a chloride, or of a silicide or an aluminide.", "Against the tabulated enthalpies of 26 whole reactions of 12 precursors (halides, carbonyls and RuO₄), for each molecule of precursor, the mean absolute error was 1.57 eV (47% of the mean size) in rev-vdW-DF2, 1.59 (47%) in r²SCAN+rVV10, 1.94 (57%) in optB88-vdW and 1.76 (52%) in RPBE. Every one was too far uphill in every method, so the methods' spread doesn't show this error. VASP repeated three of them in all but RPBE, and was a further 0.05 to 0.36 eV uphill (2% to 13% of the error). In rev-vdW-DF2, 93 differences between them of over 0.3 eV (5.1 on average) were 15% off, and 95% had the right sign. So rev-vdW-DF2 missed our pass mark (0.5 eV and 15%). For 3 that burn two precursors' ligands, the mean absolute error was 5.53 eV (8.9% of the mean size) in rev-vdW-DF2, 4.46 (7.1%) in r²SCAN+rVV10, 5.67 (9.1%) in optB88-vdW and 4.88 (7.8%) in RPBE. So rev-vdW-DF2 missed our pass mark (the same).", "Against 15 barriers of small molecules on Ru, Rh, Ir and NiAl, derived from measurements (three are those of functionals that match molecular beams, one of them RPBE), the mean absolute error was 0.41 eV (46% of the mean size) in rev-vdW-DF2, 0.50 (55%) in r²SCAN+rVV10, 0.35 (39%) in optB88-vdW and 0.16 (18%) in RPBE. On average rev-vdW-DF2 put the 7 from the gas 0.56 eV (77%) too low, the 5 splittings on the surface 0.29 eV (31%) too low and the 3 recombinations 0.28 eV (22%) too high. In rev-vdW-DF2, 29 differences between them of over 0.2 eV (0.87 on average) were 58% off, and 86% had the right sign. So rev-vdW-DF2 missed our pass mark (0.2 eV and 25%, with differences under 50% off and 85% right in sign). RPBE met it. Trends between faces are barely tested. No measured case had a halogen, a precursor or a large ligand, or was on Mo or a silicide.", "Against 9 binding energies of H, O and small molecules on Ru, Rh and Ir, derived from measurements, the mean absolute error was 0.33 eV (29% of the mean size) in rev-vdW-DF2, 0.49 (43%) in r²SCAN+rVV10, 0.33 (29%) in optB88-vdW and 0.29 (25%) in RPBE. In rev-vdW-DF2, all of them were too strong. RPBE's error is mostly that of NH₃ and two alkanes, which it binds too weakly or not at all. In rev-vdW-DF2, 7 differences between them of over 0.2 eV (0.61 on average) were 25% off, and 100% had the right sign. So rev-vdW-DF2 missed our pass mark (0.2 eV and 25%, with differences under 50% off and 85% right in sign). Trends between faces are barely tested. No measured case had a halogen, a precursor or a large ligand, or was on Mo or a compound."], "this_network": {"fragments": 60, "steps": {"with a saddle": 95, "with no saddle on their lowest proposed path": 3}, "layers": 17}, "how_steps_are_given": "Each functional's list is the reaction energy and the barrier (electronic, in eV), and log10 of the rate constant per second at 200, 300 and 400 °C. All are for the bare face, and count from reactants that lie apart, so crowding changes them. A rate is the constant times each reactant's coverage, and a landing's is for one site at its dose's pressure. The bonds and the prefactor are rev-vdW-DF2's, and the prefactor goes with the electronic barrier at 300 °C. The lists of fastest steps rank only scissions, chosen transfers and desorption, and not additions or most other reverse steps, which may be faster.", "cycle": {"simulation": "rev-vdW-DF2's at 375 °C", "outcome": "self-limited growth", "its last cycle's balance for each Rh atom, to two figures, without traces but with side reactions, which an endless supply of gas can make huge": "Rh(CH2CHCH2)(CO)2(g) + 2.1e+06 N2H4(g) → Rh(s) + 0.5 CH3CHCH2(g) + 0.22 C2H2(g) + 0.055 NHNH(g) + 0.62 HCN(g) + 2 CO(g) + 4e+06 H2(g) + 2e+06 N2(g) + 0.35 CH4(g) + 58000 NH3(g)", "route": "One closed route along that cycle's net flows, for one unit of Rh. Others run beside it, so its net reaction needn't be the balance.", "net": {"reaction": "Rh(CH2CHCH2)(CO)2(g) + 1/4 N2H4(g) → Rh(s) + CH3CHCH2(g) + 2 CO(g) + 1/4 N2(g)", "electronic energy, and free energy at 200, 300 and 400 °C with each gas at 1 bar, in eV": {"rev-vdW-DF2": [0.61, -0.88, -1.16, -1.43], "r²SCAN+rVV10": [0.68, -0.8, -1.09, -1.36], "optB88-vdW": [0.54, -0.95, -1.23, -1.5], "RPBE": [0.66, -0.83, -1.11, -1.39]}, "agreement": "The functionals agree on the sign at 300 °C, where they differ by up to 0.14 eV, or 12% of its mean size.", "by_other_methods": {"about": "Enthalpy at 298 K, partly from measurement. The gases and the solid's free atoms are in each method, in Gaussians, with rev-vdW-DF2's vibrations. The atoms condense by their elements' measured enthalpies of sublimation (CRC Handbook, 2000), and a compound forms from its elements in rev-vdW-DF2. It has no spin–orbit coupling, whose lowering of a heavy atom would put deposition further downhill. No rate or simulation uses it. Against the tabulated enthalpies of 12 reductions of gaseous halides and oxides by H₂, the mean absolute error was 0.46 eV (20% of the mean size) in ωB97M-V, 0.55 (23%) in ωB97M(2) and 0.35 (15%) in CCSD(T). So ωB97M-V missed our pass mark (0.5 eV and 15%). On the 26 reactions by which the slabs' methods were checked, the mean absolute error was 0.72 eV (21% of the mean size) in ωB97M-V, 0.85 (25%) in ωB97M(2) and 0.32 (9.4%) in CCSD(T). On the 3 that burn ligands, the mean absolute error was 1.68 eV (2.7% of the mean size) in ωB97M-V, 1.68 (2.7%) in ωB97M(2) and 0.32 (2.1%) in CCSD(T) (on the 1 that gave a value). No scored case had Rh or Ir.", "enthalpy_at_25_°C_eV": {"CCSD(T)": -0.31, "ωB97M-V": -0.66, "ωB97M(2)": -0.06}}}, "doses": [{"dose": "Rh(CH2CHCH2)(CO)2", "sum": "Rh(CH2CHCH2)(CO)2(g) → Rh(s) + 5/6 CH3CHCH2(g) + 2 CO(g) + 1/6 C2* + 1/6 C*", "steps": [{"step": "Rh(CH2CHCH2)(CO)2(g) → Rh(CH2CHCH2)(CO)2*", "rev-vdW-DF2": [-4.3, 0.0, 3.8, 3.7, 3.7], "r²SCAN+rVV10": [-4.9, 0.0, 3.8, 3.7, 3.7], "optB88-vdW": [-4.17, 0.0, 3.8, 3.7, 3.7], "RPBE": [-2.3, 0.0, 3.8, 3.7, 3.7]}, {"step": "Rh(CH2CHCH2)(CO)2* → Rh(CH2CHCH2)(CO)* + CO*", "rev-vdW-DF2": [-0.39, 0.11, 12.1, 12.2, 12.4], "r²SCAN+rVV10": [-0.43, 0.13, 11.8, 12.1, 12.2], "optB88-vdW": [-0.39, 0.06, 12.5, 12.6, 12.7], "RPBE": [-0.48, 0.05, 12.7, 12.8, 12.9], "bonds_at_the_saddle": "Rh–C 2.36 Å", "log10_prefactor": 13.2}, {"step": "Rh(CH2CHCH2)(CO)* → Rh(CH2CHCH2)* + CO*", "rev-vdW-DF2": [-0.05, 0.39, 8.5, 9.2, 9.7], "r²SCAN+rVV10": [-0.01, 0.4, 8.5, 9.2, 9.7], "optB88-vdW": [-0.04, 0.41, 8.3, 9.1, 9.6], "RPBE": [-0.11, 0.48, 7.6, 8.5, 9.1], "bonds_at_the_saddle": "Rh–C 2.44 Å", "log10_prefactor": 12.7}, {"step": "Rh(CH2CHCH2)* → Rh* + CH2CHCH2*", "note": "Its lowest proposed path had no saddle. Any further barrier is the height of a pose on that path over the lowest one.", "rev-vdW-DF2": [-0.13, 0.05, 12.5, 12.7, 12.9], "r²SCAN+rVV10": [-0.11, 0.08, 12.2, 12.5, 12.7], "optB88-vdW": [-0.18, 0.0, 13.0, 13.1, 13.1], "RPBE": [-0.23, 0.0, 13.0, 13.1, 13.1], "log10_prefactor": 13.1}, {"step": "CH2CHCH2* → CH2CHCH* + H*", "times": "1/6", "rev-vdW-DF2": [0.26, 0.68, 6.4, 7.4, 8.2], "r²SCAN+rVV10": [0.17, 0.68, 6.4, 7.4, 8.1], "optB88-vdW": [0.36, 0.76, 5.6, 6.7, 7.6], "RPBE": [0.57, 0.85, 4.6, 5.9, 6.9], "bonds_at_the_saddle": "C–H 1.64 Å", "log10_prefactor": 13.4}, {"step": "CH2CHCH* → CHCHCH* + H*", "times": "1/6", "rev-vdW-DF2": [-0.28, 0.45, 9.7, 10.3, 10.7], "r²SCAN+rVV10": [-0.38, 0.4, 10.2, 10.7, 11.0], "optB88-vdW": [-0.21, 0.57, 8.3, 9.2, 9.7], "RPBE": [-0.09, 0.66, 7.4, 8.4, 9.1], "bonds_at_the_saddle": "C–H 1.45 Å", "log10_prefactor": 14.2}, {"step": "CHCHCH* → CHCHC* + H*", "times": "1/6", "rev-vdW-DF2": [-0.53, 0.21, 12.0, 12.2, 12.4], "r²SCAN+rVV10": [-0.59, 0.19, 12.2, 12.4, 12.5], "optB88-vdW": [-0.47, 0.29, 11.1, 11.5, 11.7], "RPBE": [-0.58, 0.17, 12.5, 12.6, 12.7], "bonds_at_the_saddle": "C–H 1.43 Å", "log10_prefactor": 14.1}, {"step": "CHCHC* → CCHC* + H*", "times": "1/6", "rev-vdW-DF2": [0.36, 0.97, 4.5, 6.1, 7.2], "r²SCAN+rVV10": [0.32, 0.97, 4.5, 6.1, 7.2], "optB88-vdW": [0.46, 1.09, 3.3, 5.1, 6.4], "RPBE": [0.5, 1.13, 2.9, 4.8, 6.1], "bonds_at_the_saddle": "C–H 1.56 Å", "log10_prefactor": 14.7}, {"step": "CCHC* → CHC* + C*", "times": "1/6", "rev-vdW-DF2": [-0.89, 1.06, 2.3, 4.2, 5.6], "r²SCAN+rVV10": [-1.07, 1.0, 3.0, 4.8, 6.0], "optB88-vdW": [-0.8, 1.21, 0.8, 2.9, 4.5], "RPBE": [-0.83, 1.16, 1.3, 3.4, 4.9], "bonds_at_the_saddle": "C–C 1.80 Å", "log10_prefactor": 13.6}, {"step": "CHC* → C2* + H*", "times": "1/6", "rev-vdW-DF2": [0.39, 1.05, 3.4, 5.1, 6.4], "r²SCAN+rVV10": [0.32, 1.05, 3.4, 5.2, 6.4], "optB88-vdW": [0.44, 1.11, 2.7, 4.6, 5.9], "RPBE": [0.48, 1.13, 2.5, 4.5, 5.8], "bonds_at_the_saddle": "C–H 1.56 Å", "log10_prefactor": 14.4}, {"step": "CH2CHCH2* + H* → CH3CHCH2*", "times": "5/6", "rev-vdW-DF2": [0.47, 0.63, 5.9, 7.1, 7.9], "r²SCAN+rVV10": [0.54, 0.69, 5.3, 6.6, 7.5], "optB88-vdW": [0.43, 0.66, 5.6, 6.8, 7.7], "RPBE": [0.37, 0.6, 6.2, 7.4, 8.2], "bonds_at_the_saddle": "C–H 1.38 Å", "log10_prefactor": 12.6}, {"step": "CH3CHCH2* → CH3CHCH2(g)", "times": "5/6", "rev-vdW-DF2": [1.68, 1.68, -0.3, 2.7, 4.8], "r²SCAN+rVV10": [1.95, 1.95, -3.2, 0.3, 2.7], "optB88-vdW": [1.64, 1.64, 0.1, 3.0, 5.0], "RPBE": [0.77, 0.77, 9.4, 10.7, 11.6], "log10_prefactor": 17.4}, {"step": "CO* → CO(g)", "times": "2", "rev-vdW-DF2": [2.17, 2.17, -6.7, -2.8, -0.1], "r²SCAN+rVV10": [2.37, 2.37, -8.8, -4.5, -1.6], "optB88-vdW": [2.11, 2.11, -6.1, -2.3, 0.3], "RPBE": [1.76, 1.76, -2.3, 0.9, 3.0], "log10_prefactor": 16.3}, {"step": "Rh* → Rh(s)", "reaction_energy_eV": {"rev-vdW-DF2": -0.4, "r²SCAN+rVV10": -0.39, "optB88-vdW": -0.38, "RPBE": -0.34}}]}, {"dose": "N2H4", "sum": "1/4 N2H4(g) + 1/6 C2* + 1/6 C* → 1/6 CH3CHCH2(g) + 1/4 N2(g)", "steps": [{"step": "N2H4(g) → N2H4*", "times": "1/4", "rev-vdW-DF2": [-1.78, 0.0, 5.2, 5.1, 5.1], "r²SCAN+rVV10": [-1.97, 0.0, 5.2, 5.1, 5.1], "optB88-vdW": [-1.76, 0.0, 5.2, 5.1, 5.1], "RPBE": [-0.93, 0.0, 5.2, 5.1, 5.1]}, {"step": "N2H4* → NH2NH* + H*", "times": "1/4", "rev-vdW-DF2": [-0.37, 0.73, 7.5, 8.5, 9.2], "r²SCAN+rVV10": [-0.46, 0.77, 7.1, 8.1, 8.9], "optB88-vdW": [-0.33, 0.77, 7.0, 8.1, 8.8], "RPBE": [-0.22, 0.85, 6.2, 7.4, 8.3], "bonds_at_the_saddle": "N–H 1.61 Å", "log10_prefactor": 14.9}, {"step": "NH2NH* → NH2N* + H*", "times": "1/4", "rev-vdW-DF2": [0.0, 1.16, 4.9, 6.7, 8.0], "r²SCAN+rVV10": [0.02, 1.24, 4.1, 6.0, 7.4], "optB88-vdW": [0.01, 1.21, 4.3, 6.3, 7.6], "RPBE": [-0.1, 1.09, 5.6, 7.3, 8.5], "bonds_at_the_saddle": "N–H 1.42 Å", "log10_prefactor": 16.9}, {"step": "NH2N* → NHN* + H*", "times": "1/4", "rev-vdW-DF2": [-0.55, 0.58, 8.3, 9.0, 9.5], "r²SCAN+rVV10": [-0.75, 0.59, 8.2, 8.9, 9.5], "optB88-vdW": [-0.46, 0.6, 8.1, 8.8, 9.4], "RPBE": [-0.19, 0.68, 7.2, 8.1, 8.8], "bonds_at_the_saddle": "N–H 1.52 Å", "log10_prefactor": 14.1}, {"step": "NHN* → N2* + H*", "times": "1/4", "rev-vdW-DF2": [-0.58, 0.88, 6.5, 7.9, 8.9], "r²SCAN+rVV10": [-0.55, 0.97, 5.6, 7.1, 8.2], "optB88-vdW": [-0.7, 0.84, 6.9, 8.3, 9.2], "RPBE": [-1.15, 0.63, 9.2, 10.1, 10.8], "bonds_at_the_saddle": "N–H 1.21 Å", "log10_prefactor": 15.6}, {"step": "C2* + H* → CHC*", "times": "1/6", "rev-vdW-DF2": [-0.39, 0.66, 6.0, 7.2, 8.1], "r²SCAN+rVV10": [-0.32, 0.73, 5.3, 6.6, 7.6], "optB88-vdW": [-0.44, 0.67, 5.9, 7.2, 8.0], "RPBE": [-0.48, 0.65, 6.1, 7.3, 8.2], "bonds_at_the_saddle": "C–H 1.56 Å", "log10_prefactor": 13.1}, {"step": "CHC* + C* → CCHC*", "times": "1/6", "rev-vdW-DF2": [0.89, 1.95, -7.6, -3.9, -1.4], "r²SCAN+rVV10": [1.07, 2.07, -8.8, -5.0, -2.3], "optB88-vdW": [0.8, 2.01, -8.2, -4.4, -1.8], "RPBE": [0.83, 1.99, -8.0, -4.3, -1.7], "bonds_at_the_saddle": "C–C 1.80 Å", "log10_prefactor": 13.2}, {"step": "CCHC* + H* → CHCHC*", "times": "1/6", "rev-vdW-DF2": [-0.36, 0.61, 6.5, 7.7, 8.5], "r²SCAN+rVV10": [-0.32, 0.65, 6.1, 7.3, 8.2], "optB88-vdW": [-0.46, 0.63, 6.3, 7.5, 8.4], "RPBE": [-0.5, 0.63, 6.4, 7.5, 8.4], "bonds_at_the_saddle": "C–H 1.56 Å", "log10_prefactor": 13.0}, {"step": "CHCHC* + H* → CHCHCH*", "times": "1/6", "rev-vdW-DF2": [0.53, 0.74, 5.1, 6.5, 7.5], "r²SCAN+rVV10": [0.59, 0.78, 4.6, 6.1, 7.1], "optB88-vdW": [0.47, 0.76, 4.8, 6.3, 7.3], "RPBE": [0.58, 0.74, 5.0, 6.4, 7.4], "bonds_at_the_saddle": "C–H 1.43 Å", "log10_prefactor": 13.0}, {"step": "CHCHCH* + H* → CH2CHCH*", "times": "1/6", "rev-vdW-DF2": [0.28, 0.73, 5.5, 6.8, 7.7], "r²SCAN+rVV10": [0.38, 0.78, 4.9, 6.3, 7.3], "optB88-vdW": [0.21, 0.78, 4.9, 6.3, 7.3], "RPBE": [0.09, 0.75, 5.2, 6.6, 7.6], "bonds_at_the_saddle": "C–H 1.45 Å", "log10_prefactor": 13.2}, {"step": "CH2CHCH* + H* → CH2CHCH2*", "times": "1/6", "rev-vdW-DF2": [-0.26, 0.42, 8.3, 9.1, 9.7], "r²SCAN+rVV10": [-0.17, 0.52, 7.2, 8.2, 8.9], "optB88-vdW": [-0.36, 0.4, 8.4, 9.2, 9.8], "RPBE": [-0.57, 0.28, 9.7, 10.3, 10.7], "bonds_at_the_saddle": "C–H 1.64 Å", "log10_prefactor": 12.8}, {"step": "CH2CHCH2* + H* → CH3CHCH2*", "times": "1/6", "values": "as above"}, {"step": "CH3CHCH2* → CH3CHCH2(g)", "times": "1/6", "values": "as above"}, {"step": "N2* → N2(g)", "times": "1/4", "rev-vdW-DF2": [0.83, 0.83, 6.7, 8.1, 9.1], "r²SCAN+rVV10": [0.94, 0.94, 5.6, 7.2, 8.3], "optB88-vdW": [0.82, 0.82, 6.9, 8.2, 9.2], "RPBE": [0.47, 0.47, 10.6, 11.3, 11.8], "log10_prefactor": 15.4}]}]}, "competing_reactions": {"fastest_steps_of_each_reactant_and_ligand": {"Rh(CH2CHCH2)(CO)2*": [{"step": "Rh(CH2CHCH2)(CO)2* → Rh(CO)2* + CH2CHCH2*", "rev-vdW-DF2": [-0.41, 0.04, 12.7, 12.8, 12.9], "r²SCAN+rVV10": [-0.42, 0.09, 12.2, 12.4, 12.5], "optB88-vdW": [-0.42, 0.0, 13.0, 13.1, 13.1], "RPBE": [-0.59, 0.0, 13.0, 13.1, 13.1], "log10_prefactor": 13.2}, {"step": "Rh(CH2CHCH2)(CO)2* → Rh(CH2CHCH2)(CO)* + CO*", "values": "as above"}, {"step": "Rh(CH2CHCH2)(CO)2* → Rh(CH2CHCH)(CO)2* + H*", "rev-vdW-DF2": [-0.11, 0.38, 9.6, 10.2, 10.6], "r²SCAN+rVV10": [-0.14, 0.4, 9.4, 10.0, 10.4], "optB88-vdW": [-0.1, 0.41, 9.3, 9.9, 10.4], "RPBE": [-0.05, 0.44, 9.0, 9.7, 10.2], "log10_prefactor": 13.5}, {"step": "Rh(CH2CHCH2)(CO)2* → Rh(CH2CHCH2)(CO)2(g)", "rev-vdW-DF2": [4.3, 4.3, -27.2, -19.3, -13.7], "r²SCAN+rVV10": [4.9, 4.9, -33.7, -24.6, -18.3], "optB88-vdW": [4.17, 4.17, -25.9, -18.2, -12.8], "RPBE": [2.3, 2.3, -5.9, -1.7, 1.2], "log10_prefactor": 18.5}], "N2H4*": [{"step": "N2H4* → 2 NH2*", "rev-vdW-DF2": [-2.1, 0.36, 10.5, 11.0, 11.4], "r²SCAN+rVV10": [-2.23, 0.46, 9.5, 10.2, 10.7], "optB88-vdW": [-2.12, 0.32, 10.9, 11.4, 11.7], "RPBE": [-2.12, 0.26, 11.5, 11.9, 12.1], "bonds_at_the_saddle": "N–N 1.89 Å", "log10_prefactor": 14.2}, {"step": "N2H4* → NH2NH* + H*", "values": "as above"}, {"step": "N2H4* → N2H4(g)", "rev-vdW-DF2": [1.78, 1.78, -1.3, 1.8, 4.0], "r²SCAN+rVV10": [1.97, 1.97, -3.3, 0.2, 2.6], "optB88-vdW": [1.76, 1.76, -1.0, 2.1, 4.2], "RPBE": [0.93, 0.93, 7.8, 9.3, 10.4], "log10_prefactor": 17.5}], "CH2CHCH2*": [{"step": "CH2CHCH2* → CH2CHCH* + H*", "values": "as above"}], "CO*": [{"step": "CO* → C* + O*", "rev-vdW-DF2": [0.45, 1.7, -5.8, -2.8, -0.6], "r²SCAN+rVV10": [0.34, 1.67, -5.5, -2.5, -0.4], "optB88-vdW": [0.59, 1.78, -6.7, -3.5, -1.2], "RPBE": [0.75, 2.07, -9.8, -6.0, -3.4], "bonds_at_the_saddle": "C–O 2.04 Å", "log10_prefactor": 12.2}, {"step": "CO* → CO(g)", "values": "as above"}]}, "the_precursor_alone": {"about": "One dose and purge of the precursor on the clean face at 400 °C, in rev-vdW-DF2's simulation.", "gases_given_off_less_taken_up_per_nm2": {"CO(g)": 16, "H2(g)": 11, "Rh(CH2CHCH2)(CO)2(g)": -8.1, "CH3CHCH2(g)": 2.6, "C2H2(g)": 0.73}, "left_on_each_nm2": {"C2*": 6.6, "C*": 1.5}, "one_of_its_routes": "Rh(CH2CHCH2)(CO)2(g) → Rh(s) + 5/6 CH3CHCH2(g) + 2 CO(g) + 1/4 C2*", "steps": [{"step": "Rh(CH2CHCH2)(CO)2(g) → Rh(CH2CHCH2)(CO)2*", "values": "as above"}, {"step": "Rh(CH2CHCH2)(CO)2* → Rh(CH2CHCH2)(CO)* + CO*", "values": "as above"}, {"step": "Rh(CH2CHCH2)(CO)* → Rh(CH2CHCH2)* + CO*", "values": "as above"}, {"step": "Rh(CH2CHCH2)* → Rh* + CH2CHCH2*", "values": "as above"}, {"step": "CH2CHCH2* → CH2CHCH* + H*", "times": "1/6", "values": "as above"}, {"step": "CH2CHCH* → CHCHCH* + H*", "times": "1/6", "values": "as above"}, {"step": "CHCHCH* → CHCHC* + H*", "times": "1/6", "values": "as above"}, {"step": "CHCHC* → CCHC* + H*", "times": "1/6", "values": "as above"}, {"step": "CCHC* → CHC* + C*", "times": "1/6", "values": "as above"}, {"step": "CHC* → C2* + H*", "times": "1/6", "values": "as above"}, {"step": "CH2CHCH2* + H* → CH3CHCH2*", "times": "5/6", "values": "as above"}, {"step": "CH3CHCH2* → CH3CHCH2(g)", "times": "5/6", "values": "as above"}, {"step": "CO* → CO(g)", "times": "2", "values": "as above"}, {"step": "2 C* → C2*", "times": "1/12", "rev-vdW-DF2": [0.57, 2.02, -8.1, -4.4, -1.8], "r²SCAN+rVV10": [0.72, 2.25, -10.6, -6.4, -3.5], "optB88-vdW": [0.42, 1.91, -7.0, -3.4, -1.0], "RPBE": [0.5, 1.9, -6.9, -3.4, -0.9], "bonds_at_the_saddle": "C–C 1.93 Å", "log10_prefactor": 13.3}, {"step": "Rh* → Rh(s)", "values": "as above"}]}, "by_thermodynamics": {"about": "Each reactant's most favourable overall reaction by itself or with the film, whatever its rate, among the calculated solids and this network's gases, by rev-vdW-DF2's free energy at 300 °C.", "Rh(CH2CHCH2)(CO)2": {"reaction": "Rh(CH2CHCH2)(CO)2(g) → Rh(s) + 11/4 C(s) + CO2(g) + 5/4 CH4(g)", "electronic energy, and free energy at 200, 300 and 400 °C with each gas at 1 bar, in eV": {"rev-vdW-DF2": [-2.98, -3.39, -3.47, -3.55], "r²SCAN+rVV10": [-3.1, -3.51, -3.59, -3.67], "optB88-vdW": [-2.92, -3.33, -3.41, -3.49], "RPBE": [-2.18, -2.58, -2.67, -2.74]}, "agreement": "The functionals agree on the sign at 300 °C, where they differ by up to 0.92 eV, or 28% of its mean size."}, "N2H4": {"reaction": "N2H4(g) → 2 H2(g) + N2(g)", "electronic energy, and free energy at 200, 300 and 400 °C with each gas at 1 bar, in eV": {"rev-vdW-DF2": [-0.21, -1.88, -2.13, -2.38], "r²SCAN+rVV10": [-0.06, -1.73, -1.98, -2.23], "optB88-vdW": [-0.34, -2.0, -2.25, -2.51], "RPBE": [-0.4, -2.07, -2.32, -2.57]}, "agreement": "The functionals agree on the sign at 300 °C, where they differ by up to 0.34 eV, or 16% of its mean size."}}, "decomposition_in_the_gas": {"method": "Single points in Gaussian bases in our DFT code, on PBE0-D3(BJ) structures, for the single steps that a search with the learned potential OrbMol-v2 found likeliest. Saddles have transition-state theory's rates, and bonds that break without one a ceiling, from rejoining at every collision. The rates are for 10 Pa of the vapour in 100 Pa of N2, and are forward ones alone, so less is lost where the products rejoin. Surfaces, chains and routes of several steps aren't counted, and can be far faster. Against 5 measured rates of silanes' and aluminium alkyls' eliminations at high pressure, the rates were off by a mean factor of 18.1 in ωB97M-V, 19.8 in PBE0-D3(BJ) and 86.0 in r²SCAN-D4. As free-energy barriers, in ωB97M-V, 8 differences between them of over 0.2 eV (0.68 on average) were 29% off, and 100% had the right sign. So ωB97M-V missed our pass mark (tenfold, with differences under 50% off and 85% right in sign). No transition metal's rate was checked, nor the slowing at low pressure. These rates aren't in the simulation.", "Rh(CH2CHCH2)(CO)2": {"fastest_at_400_°C": "Rh(CH2CHCH2)(CO)2 → Rh(CH2CHCH2)(CO) + CO", "log10 of a ceiling on the calculated channels' forward rate per second at 200, 300 and 400 °C": {"ωB97M-V": [-1.3, 1.8, 3.7], "PBE0-D3(BJ)": [-3.8, 0.0, 2.5], "r²SCAN-D4": [-5.3, -1.3, 1.5], "ωB97M(2)": [-3.3, 0.4, 2.8], "CCSD(T)": [-2.2, 1.2, 3.3]}}, "N2H4": {"fastest_at_400_°C": "N2H4 → 2 NH2", "doubts": ["The total lacks N2H4 → NHNH + H2, which has no rate but may be faster."], "log10 of a ceiling on the calculated channels' forward rate per second at 200, 300 and 400 °C": {"ωB97M-V": [-16.7, -11.6, -8.0], "PBE0-D3(BJ)": [-16.1, -11.1, -7.6], "r²SCAN-D4": [-13.5, -9.0, -5.9], "ωB97M(2)": [-16.8, -11.7, -8.1], "CCSD(T)": [-15.6, -10.7, -7.3]}}}}, "simulated_growth": {"about": "Simulated every 25 °C. Growth is the metal's atoms a nm² in the last cycle, and counts from 0.15. It's unlimited, as in chemical vapour deposition, if it's over 30 or if a dose of the precursor by itself still deposits over a quarter as much after 200 to 1,900 s of it, on the shared steps, which lack any traps or routes that this cycle's add. That deposit may then still be changing, by tenfold or more. What one reactant deposits otherwise is named at about that share, and etching is a net loss of the metal. Such rates assume an endless supply of gas. Self-limited growth needn't be saturated, since the cycle may clear the residues that stop a reactant by itself. A window is where growth is self-limited, the metal's share of the deposit is within 9 at.% of the film's, the precursor doesn't go on depositing with its residues, and no foreign solid is named. One is named only if it's favoured at the end of every dose (in unlimited growth, of the precursor's), among the elements and the incomplete set of compounds, nearly all binary, that were calculated. The face also has to hold over one atom a nm² of each of its foreign elements, even if only in whole ligands, so a solid may be favoured within a window too. Of several, the one that gains most for each of its atoms is named, though another may be more stable. Wherever growth passed those tests as self-limited, up to five cycles were also run with the precursor's dose 100 times as long, and likewise with that of any co-reactant with Al or Zn. The precursor's part of a deposit is its metal, and that co-reactant's is all the rest. Unless that part was then under 4.5 atoms a nm², or under 7.5 times the usual growth, whole runs followed with the dose 10 and 100 times as long, and one that swings gives its mean. A rise from one length to the next is steep if each usual dose's length adds over 0.15 atoms a nm², and over a quarter of the usual growth. Growth doesn't count as self-limited where that part passes 45 atoms a nm² (80 for the precursor on a metal, with a co-reactant of Si or B, or with one of Al or Zn where the precursor alone deposits under 0.15) with or after a steep rise, even if it then levels off. Where the hundredfold dose gave under 45, but over 13.5 and over 22.5 times the usual growth, a dose 1,000 times as long was run too, which counts only if its own rise is steep. All those runs start from the clean face, which a longer dose can poison sooner, so a rise can be missed. The amounts are given up to 400 °C, and not for the further runs. All four functionals put every checked deposition from a halide, a carbonyl or RuO4 too far uphill, by about half of its enthalpy's mean size, so a lack of growth, or etching, may be false even where they agree.", "doubt": "In the model all sites are alike, and each fragment and top has the best place that was found, so on this face every site can act as the step's edge, and the terraces have no paths of their own. As the precursor lands, a ligand already lets go of much of its hold on the metal, so its binding includes that, and its first barriers aren't those of the whole molecule. Whether a search finds such a form is partly chance, and can make similar precursors' binding differ by over 2 eV. The precursor's carbon has no sink in the model's main runs, so any that stays shuts the face, and limits the growth by assumption. A lack of deposition by the precursor alone, or a window's upper end, is therefore no sign that it's stable. In the other limit, if its carbon can also become graphite with no barrier, which may be too easy, the precursor alone first goes on depositing at 200 °C in rev-vdW-DF2. Only bare C atoms and chains become graphite, so any other fragments can jam the face, and delay that by over 100 K. Whether rev-vdW-DF2 has a window rests on which adsorbates are assumed to crowd each other.", "rev-vdW-DF2": {"outcomes": {"50 °C": "no growth of Rh, with solid C favoured", "75 to 300 °C": "self-limited growth, with solid C favoured", "325 to 525 °C": "self-limited growth", "550 to 650 °C": "unlimited growth, with solid C favoured"}, "°C": [100, 150, 200, 250, 300, 350, 400], "Rh in a cycle": [0.69, 0.38, 2.9, 8.4, 15, 11, 7.0], "Rh from the precursor alone, with no sink for its carbon": [0.0062, 0, 0.0073, 0.011, 0.0099, 0.02, 0.071], "Rh from the precursor alone, if its residues can form solids, and its carbon graphite, with no barrier": [0.0062, 0.011, 4.7, 12, 86, 660, 3700], "C left in broken ligands by its first dose": [8.6, 8.7, 9.7, 12, 14, 14, 15], "at_50_°C_where_the_cycles_give_no_growth": {"left_on_each_nm2": {"H*": 5.6, "NH*": 3.5, "CHCHC*": 1.7, "Rh(CH2CHCH)(CO)2*": 1.6}, "most_limiting_step": "Rh(CH2CHCH2)(CO)* → Rh(CH2CHCH2)* + CO*, in the dose and purge of N2H4. Its barrier on the bare face is 0.39 eV. Made ten times faster both ways, it raises the growth a few cycles later from 0.0094 to 0.03, the most of 29 tried that pile up no residue. Over the last 20 of 200 more cycles the mean growth is 0.03 with that haste, and 0.0094 without."}}, "r²SCAN+rVV10": {"outcomes": {"50 to 75 °C": "no growth of Rh, with solid C favoured", "100 to 275 °C": "self-limited growth, with solid C favoured", "300 to 575 °C": "self-limited growth", "600 to 650 °C": "unlimited growth, with solid C favoured"}, "°C": [100, 150, 200, 250, 300, 350, 400], "Rh in a cycle": [0.17, 0.83, 1.1, 5.2, 13, 18, 12], "Rh from the precursor alone, with no sink for its carbon": [0, 0.029, 0.027, 0.015, 0.01, 0.0099, 0.024], "Rh from the precursor alone, if its residues can form solids, and its carbon graphite, with no barrier": [0, 0.029, 0.22, 7.3, 53, 630, 4600], "C left in broken ligands by its first dose": [9.6, 8.5, 9.3, 10, 13, 14, 15], "at_75_°C_where_the_cycles_give_no_growth": {"left_on_each_nm2": {"H*": 6.9, "NH*": 3.5, "Rh(CH2CHCH)(CO)2*": 2.2, "N*": 0.85}, "most_limiting_step": "Rh(CH2CHCH2)(CO)2* + H* → Rh(CO)2* + CH3CHCH2*, in the dose and purge of Rh(CH2CHCH2)(CO)2. Its barrier on the bare face is 1.04 eV. Made ten times faster both ways, it raises the growth a few cycles later from 0.019 to 0.054, the most of 28 tried that pile up no residue. Over the last 20 of 200 more cycles the mean growth is 0.054 with that haste, and 0.019 without."}}, "optB88-vdW": {"outcomes": {"50 °C": "no growth of Rh, with solid C favoured", "75 to 225 °C": "self-limited growth, with solid C favoured", "250 °C": "self-limited growth", "275 to 300 °C": "self-limited growth, with solid C favoured", "325 °C": "self-limited growth", "350 to 650 °C": "unlimited growth, with solid C favoured"}, "°C": [100, 150, 200, 250, 300, 350, 400], "Rh in a cycle": [0.66, 0.28, 2.8, 8.9, 15, 18, 32], "Rh from the precursor alone, with no sink for its carbon": [0.005, 0.027, 0.029, 0.038, 0.82, 5.9, 24], "Rh from the precursor alone, if its residues can form solids, and its carbon graphite, with no barrier": [0.005, 0.029, 0.039, 1.6, 22, 95, 550], "atoms a nm² in a cycle with longer doses of Rh(CH2CHCH2)(CO)2": {"325 °C": {"times as long": [1, 10, 100], "Rh": [16, 39, 250]}}, "C left in broken ligands by its first dose": [5.3, 7.0, 9.3, 12, 13, 14, 14], "at_50_°C_where_the_cycles_give_no_growth": {"left_on_each_nm2": {"H*": 5.6, "NH*": 4.0, "Rh(CH2CHCH)(CO)2*": 1.8, "CHCHC*": 1.4}, "most_limiting_step": "Rh(CH2CHCH2)(CO)* → Rh(CH2CHCH2)* + CO*, in the dose and purge of N2H4. Its barrier on the bare face is 0.41 eV. Made ten times faster both ways, it raises the growth a few cycles later from 0.015 to 0.039, the most of 30 tried that pile up no residue. Over the last 20 of 200 more cycles the mean growth is 0.039 with that haste, and 0.015 without."}}, "RPBE": {"outcomes": {"50 to 250 °C": "self-limited growth, with solid C favoured", "275 to 650 °C": "self-limited growth"}, "°C": [100, 150, 200, 250, 300, 350, 400], "Rh in a cycle": [1.1, 2.6, 1.5, 7.6, 15, 9.9, 6.7], "Rh from the precursor alone, with no sink for its carbon": [0, 0.012, 0.011, 0, 0, 0.019, 0.069], "Rh from the precursor alone, if its residues can form solids, and its carbon graphite, with no barrier": [0, 0.035, 2.3, 35, 290, 2600, 14000], "atoms a nm² in a cycle with longer doses of Rh(CH2CHCH2)(CO)2": {"75 °C, where a longer dose's amounts are still changing": {"times as long": [1, 10, 100], "Rh": [0.47, 1.1, 5.0]}}, "still_changing_in_the_last_cycle": "75, 125 and 175 °C", "C left in broken ligands by its first dose": [3.9, 6.0, 11, 11, 11, 11, 10]}, "rev-vdW-DF2, if every adsorbate crowds every other": {"50 to 100 °C": "no growth of Rh, with solid C favoured", "125 °C": "self-limited growth, with solid C favoured", "150 °C": "no growth of Rh, with solid C favoured", "175 to 250 °C": "self-limited growth, with solid C favoured", "275 to 300 °C": "growth, with solid C favoured; the deposit rises steeply with a longer dose of Rh(CH2CHCH2)(CO)2, to several layers", "325 to 650 °C": "unlimited growth, with solid C favoured"}}, "one_simulated_cycle": {"about": "Cycle 3 of rev-vdW-DF2's simulation at 375 °C, on each nm². Only the largest amounts are given.", "doses": [{"dose": "Rh(CH2CHCH2)(CO)2", "gases_given_off_less_taken_up": {"CO(g)": 18, "Rh(CH2CHCH2)(CO)2(g)": -8.8, "H2(g)": 8.1, "CH3CHCH2(g)": 4.4, "C2H2(g)": 0.58, "HCN(g)": 0.33, "N2(g)": 0.19}, "left_after_its_purge": {"C2*": 6.6, "C*": 1.4, "N*": 0.18}}, {"dose": "N2H4", "gases_given_off_less_taken_up": {"H2(g)": 36000000, "N2H4(g)": -18000000, "N2(g)": 18000000, "NH3(g)": 510000, "HCN(g)": 5.1, "CH4(g)": 3.1, "C2H2(g)": 1.4}, "left_after_its_purge": {"C*": 2.4, "N*": 0.56, "CN*": 0.32}}]}, "simulated_window_up_to_400_°C": {"rev-vdW-DF2": "325 to 400 °C", "r²SCAN+rVV10": "300 to 400 °C", "optB88-vdW": "250 and 325 °C", "RPBE": "275 to 400 °C", "agreement": "All have one, and share 325 °C.", "rev-vdW-DF2, if every adsorbate crowds every other": "none", "what the precursor's own deposition leaves of each window if its carbon can also become graphite with no barrier": {"rev-vdW-DF2": "none", "r²SCAN+rVV10": "none", "optB88-vdW": "250 °C", "RPBE": "none"}, "caveat": "Within rev-vdW-DF2's window, a long dose of the precursor by itself favours solid C. It might go on decomposing on that solid, which the model can't show, so a real window may end far lower.", "solids_within_a_cycle": "At 375 °C rev-vdW-DF2 favours solid C after Rh(CH2CHCH2)(CO)2, by 1.14 eV an atom. The model keeps such atoms on top, for another dose to remove, so a real film may be less pure, or that solid.", "self-limited growth, without the window's other conditions": {"rev-vdW-DF2": "75 to 400 °C", "r²SCAN+rVV10": "100 to 400 °C", "optB88-vdW": "75 to 325 °C", "RPBE": "50 to 400 °C"}}}